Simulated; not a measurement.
{"formula": "BeSnP2", "space_group": "I-42d", "property": "point defect", "of": {"defect": "Sb on Sn's site"}, "method": {"name": "HSE06 supercell at one k-point, with the atoms held where r²SCAN left them after a search in PBEsol, and corrected for its size", "program": "VASP 6.6.1, with our DFT code for the band gap and the permittivities, and pydefect 0.10.1 for the correction", "known_error": "Twenty donors' levels were 0.13 eV from measured ones on average, but the eight deeper than 0.1 eV were 0.3 off and the worst 1.2."}, "notes": ["Charges from +1 to −1 were calculated, in a supercell of 48 atoms whose images lie 10.1 Å apart. There, at one mean-value k-point, away from Γ, VASP relaxed ten defect structures with PBEsol, and then, with r²SCAN, the best at each charge that the defect held. A relaxation stops, often at its first step in the second functional, once it is predicted to gain under 4 meV more in the first or 8 meV in the second, and that gain is counted. One that runs out of steps may have up to 50 meV left. The size correction (after Kumagai and Oba) uses a static permittivity of 11.7 to 11.8 by axis.", "Only the nearest neighbours are listed, so longer bonds may be left out.", "The remaining notes are on the crystal's structure and ground state.", "The gap in r²SCAN is typically 20 to 30% too narrow, by our tests."], "caution": "Some of these results are doubtful; see the notes after them.", "values": {"host_band_gap_eV": 1.64, "stable_charges": null, "transition_levels": [{"charges": "+1/0", "above_valence_band_eV": null, "below_conduction_band_eV": null}, {"charges": "0/-1", "above_valence_band_eV": null, "below_conduction_band_eV": null}]}, "structure": {"cell": {"a": 5.408, "c": 10.874}, "sites": [["Be", "4a", 0, 0, 0], ["Sn", "4b", 0, 0, 0.5], ["P", "8d", 0.1986, 0.25, 0.125]], "relaxed_in": "r²SCAN", "starting_structure": "a calculated one from the Materials Project"}, "ground_state": {"method": "r²SCAN", "program": "our DFT code", "energy_above_hull_meV_per_atom": 5, "magnetic_order": "none"}, "notes_on_the_results": {"notes": ["VASP then ran HSE06 on three of the defect's structures and on the perfect cell, with the atoms held. Those are the states that were stable in r²SCAN or might become so, and the hybrid hasn't tested any other charge. The valence-band top is the perfect cell's highest level, moved by r²SCAN's step from its k-point to the true top, and the gap of 1.6 eV is HSE06's by our DFT code. These values leave out spin–orbit coupling, which narrows the ground state's gap by 0.03 eV.", "A carrier is widely spread in the hybrid. In so small a cell its exchange with itself and the size correction then make its level too deep, so that isn't settled.", "As the Fermi level rises through the gap, the defect's charge seems to go from +1 to 0, then −1. (+1/0) isn't settled, and came out 1.21 eV above the valence-band top and 0.43 eV below the conduction-band bottom. (0/−1) isn't settled, and came out 1.46 eV above the valence-band top and 0.18 eV below the conduction-band bottom.", "Counting from the valence-band top, the study from r²SCAN's energies, in the same gap, has (+1/0) at 1.22 eV; (0/−1) at 1.49 eV.", "At a charge of +1, it has 4 P at 2.51 Å, where Sn had 4 P at 2.52 Å. At a charge of 0, with one unpaired electron and 62% of the atoms' spin on one Sb and four P, it has 4 P at 2.58 Å, where Sn had 4 P at 2.52 Å. At a charge of −1, it has 4 P at 2.60 Å, where Sn had 4 P at 2.52 Å.", "At a charge of 0 and −1 a carrier has a wide orbital, which in so small a cell gains up to 0.14 eV too much by exchange with itself, so it may be bound that much less.", "At a charge of −1 the extra electrons spread widely from each of the search's usual starting structures that settled in PBEsol, whose conduction band lies too low. So three distorted starting structures were relaxed again at a k-point where that band lies 0.67 eV higher. None gave a settled structure with those electrons localised in the gap. A DX centre isn't ruled out."]}, "run_times": {"this_property": ["Our DFT code, r²SCAN single point (8 atoms, 75 k-points): 6 s on 4 vCPUs (Intel Xeon Platinum 8488C).", "Our DFT code, HSE06 single point with band energies (8 atoms, 5×5×5 k-mesh, bands at 3 k-points): 62 s on 16 vCPUs (AMD EPYC).", "Our DFT code, r²SCAN single point with band energies (8 atoms, 147 k-points, bands at 4 k-points): 7 s on 4 vCPUs (AMD EPYC).", "Our DFT code, r²SCAN DFPT Γ-point phonons, permittivity and Born charges with their ground state (8 atoms, 147 k-points, 8×8×8 k-mesh for the density and further k-points of its own for the field's response): 29 s on 16 vCPUs (AMD EPYC).", "pydefect, finite-size charge corrections, 13 runs: 2 to 3 s each on 4 vCPUs, summing to 33 s.", "Its runs, timed or not, include those on the perfect crystal, and the semilocal search for the defect's structures."]}}